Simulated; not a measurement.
{"formula": "BiSb3Te6", "space_group": "R3m", "property": "spontaneous polarisation and its reversal", "method": {"name": "r²SCAN+rVV10, with a search for a non-polar structure from which the Berry phase could be followed, at 0 K", "program": "The DFT code, with our own scripts for that search", "known_error": "The error of these figures isn't known, since our tests against measurement counted no such run."}, "notes": ["Of three far references that were found, DFT was given only the one that a learned potential, PET-OMat, chose after relaxing each itself. No value here is the potential's.", "The search can miss a real ferroelectric, as in our tests it did NaNO₂, which reverses by turning its groups.", "The values leave out spin–orbit coupling.", "The remaining notes are on the crystal's structure and ground state.", "The ground state's two gaps alone don't show whether spin–orbit coupling has inverted the bands.", "Without spin–orbit coupling, the gap in r²SCAN+rVV10 of a compound of Pb, Bi or Po can be far wider than the real one, as it is in PbTe and Bi₂Te₃.", "With spin–orbit coupling a gap in r²SCAN+rVV10 is usually too narrow, unless the bands are inverted, so it needn't be nearer the real one than the gap without."], "caution": "Some of these results are doubtful; see the notes after them.", "structure": {"cell": {"a": 4.31, "c": 62.267}, "sites": [["Bi", "3a", 0, 0, 0], ["Sb", "3a", 0, 0, 0.1034], ["Sb", "3a", 0, 0, 0.4999], ["Sb", "3a", 0, 0, 0.6017], ["Te", "3a", 0, 0, 0.1937], ["Te", "3a", 0, 0, 0.2999], ["Te", "3a", 0, 0, 0.4097], ["Te", "3a", 0, 0, 0.6949], ["Te", "3a", 0, 0, 0.8017], ["Te", "3a", 0, 0, 0.9081]], "relaxed_in": "r²SCAN+rVV10", "starting_structure": "a calculated one from the Materials Project"}, "values": {"spontaneous_polarisation_μC_per_cm2": null, "switching_barrier_upper_bound_meV_per_atom": null, "polar_well_depth_upper_bound_meV_per_atom": null, "ideal_switching_field_upper_bound_MV_per_cm": null}, "ground_state": {"method": "r²SCAN+rVV10", "program": "dft", "energy_above_hull_meV_per_atom": 0, "magnetic_order": "none"}, "notes_on_the_results": {"notes": ["This run failed a check, so its figures are only in these notes, as calculated, and aren't given as values. The non-polar structure that was found is so distant that, without a firm path to it, it says little of the polar well.", "No polarisation or barrier is given. The reference is a non-polar structure halfway to the reversed crystal, but it has no gap, or one under 0.15 eV, in r²SCAN+rVV10 (whose gaps are usually too narrow). Each atom is taken straight to a nearby place of its kind in the reversed copy, so routes on which a group turns far, and most on which layers slide, aren't tried.", "Relaxed with its symmetry held, the reference has space group R-3m, and came out 74.6 meV per atom above the crystal.", "With its own axes and origin, it has a = 4.291 Å and c = 61.506 Å, with Bi at 3a (0, 0, 0), Sb at 3b (0, 0, 0.5), Sb at 6c (0, 0, 0.4323), Te at 6c (0, 0, 0.0717), Te at 6c (0, 0, 0.1965) and Te at 6c (0, 0, 0.3026).", "The search found only far references, which take a large shear, or a shift of over 1.2 Å for some atom or 0.56 Å as a root mean square. A real crystal may well not switch by so long a route."]}, "run_times": {"this_property": ["The learned potential PET-OMat, screening of polarisation-switching paths (10 atoms, 3 paths): 23 s on 4 vCPUs (AMD EPYC).", "r²SCAN+rVV10 relaxation, 3 runs (10 atoms): from 25 s (126 k-points, 6 steps) to 39 s (288 k-points, 5 steps) on 16 vCPUs (AMD EPYC), summing to 96 s.", "r²SCAN+rVV10 single point with band energies, 3 runs (10 atoms, 144 k-points): from 12 s (bands at 30 k-points) to 28 s (bands at 409 k-points) on 16 vCPUs (AMD EPYC), summing to 57 s.", "Together these used 42 vCPU-minutes."]}}